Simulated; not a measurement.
{"formula": "AgMg2AlSe4", "space_group": "I-42m", "property": "dielectric response", "method": {"name": "r²SCAN perturbation theory for the field, and r²SCAN+rVV10 finite displacements for the vibrations, at 0 K", "program": "dft", "known_error": "In our tests against measurements, in r²SCAN, electronic permittivities over 5, in transition metals' compounds, were typically 16% too high (12 crystals), and static ones under 20 in those compounds were 13% off (10, mostly measured at room temperature)."}, "notes": ["The indices and the reflectance, at normal incidence, hold well below the gap and above the vibrations, and the polarisability is by Clausius and Mossotti's relation. A single permittivity is a mean over directions, and the single index and the reflectance follow from the mean electronic permittivity. The principal indices are listed lowest first, and the birefringence is their spread.", "Tensors have x along a and y in the plane of a and b, and a Born tensor is that of the atom at its site's listed position, with a row for each direction of the field.", "The listed frequencies are harmonic, at Γ and transverse, with each degenerate set given once. Stability away from Γ wasn't calculated.", "The static permittivity is for a cell that keeps its shape, so it leaves out any part from a piezoelectric strain.", "The remaining notes are on the crystal's structure and ground state.", "r²SCAN+rVV10 puts Cu's and Ag's filled d levels too high, so such a compound's gap is typically 0.6 to 1.1 eV too narrow, and can close."], "structure": {"cell": {"a": 5.971, "c": 11.289}, "sites": [["Ag", "2a", 0, 0, 0], ["Mg", "4d", 0, 0.5, 0.25], ["Al", "2b", 0, 0, 0.5], ["Se", "8i", 0.2305, 0.2305, 0.3775]], "relaxed_in": "r²SCAN+rVV10", "starting_structure": "a calculated one from the Alexandria database"}, "values": {"static_permittivity": 7.33, "electronic_permittivity": 5.06, "ionic_permittivity": 2.27, "refractive_index": 2.25, "principal_refractive_indices": [2.211, 2.268, 2.268], "birefringence": 0.057, "reflectance_below_the_gap": 0.148, "electronic_polarisability_Å3_per_formula_unit": 27.6, "static_permittivity_tensor": [[7.39, 0, 0], [0, 7.39, 0], [0, 0, 7.21]], "electronic_permittivity_tensor": [[5.14, 0, 0], [0, 5.14, 0], [0, 0, 4.89]], "born_charges_e": [{"site": "Ag", "mean": 1.06, "tensor": [[1.19, 0, 0], [0, 1.19, 0], [0, 0, 0.8]]}, {"site": "Mg", "mean": 1.96, "tensor": [[1.91, 0.09, 0], [-0.09, 1.91, 0], [0, 0, 2.07]]}, {"site": "Al", "mean": 2.46, "tensor": [[2.53, 0, 0], [0, 2.53, 0], [0, 0, 2.32]]}, {"site": "Se", "mean": -1.86, "tensor": [[-1.88, -0.11, 0.33], [-0.11, -1.88, 0.33], [0.25, 0.25, -1.82]]}], "infrared_active_frequencies_cm-1": [45, 58, 117, 141, 157, 283, 285, 286, 356, 360], "permittivity_that_each_adds": [0.01, 0.0, 0.04, 0.3, 0.13, 0.59, 0.55, 0.11, 0.45, 0.09], "other_optical_frequencies_cm-1": [98, 156, 163, 205, 272], "highest_polar_longitudinal_frequency_cm-1": 386}, "ground_state": {"method": "r²SCAN+rVV10", "program": "dft", "energy_above_hull_meV_per_atom": 10, "magnetic_order": "none"}, "notes_on_the_results": {"notes": ["Of the 2.27 that the ions add to the mean permittivity, 0.59 comes from the vibration at 283 cm⁻¹ (kinetic energy 73% Mg and 26% Se), 0.55 from that at 285 cm⁻¹ (82% Mg and 17% Se) and 0.45 from that at 356 cm⁻¹ (82% Al and 16% Se). The lowest vibration that adds 0.1 or more is at 141 cm⁻¹ (61% Se and 35% Ag), and adds 0.30. The polar vibrations' mean frequency, weighted by what each adds and taken over inverse squares, is 235 cm⁻¹. That leaves out those under 141 cm⁻¹, which together add only 0.04.", "The lowest optical vibration's kinetic energy is 47% Se, 42% Ag and 11% Mg, and the highest one's 82% Al and 13% Se."]}, "run_times": {"this_property": ["r²SCAN+rVV10 finite-difference Γ-point phonons with their ground state (8 atoms, 75 k-points): 81 s on 16 vCPUs (AMD EPYC).", "r²SCAN DFPT permittivity and Born charges with their ground state (8 atoms, 75 k-points, 144-point k-mesh for the field's response in a reduced basis): 5.5 min on 4 vCPUs (AMD EPYC).", "Together these used 44 vCPU-minutes."]}}